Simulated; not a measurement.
{"formula": "ErTi2Ga4", "space_group": "I4/mmm", "property": "altermagnetism and spin splitting", "method": {"name": "r²SCAN", "program": "our DFT code", "known_error": "Its classing of a given order agreed with a second analysis for all 137 antiferromagnets in our tests, so it is as sure as the calculated order and structure."}, "notes": ["The class leaves out the moments of the 4f electrons that are held in the core, and so holds only while those have no order of their own.", "The remaining notes are on the crystal's structure and ground state.", "Er is calculated as trivalent, with its 4f electrons held in the core, so their moment and levels are left out. Its PAW file is pslibrary's, regenerated with an added f projector that was set by agreement with VASP.", "r²SCAN can give a metal moments that are too large, or that the real one lacks, and can choose the wrong order."], "values": {"is_altermagnet_without_4f_moments": false, "largest_spin_moment_within_a_sphere_without_4f_moments_μB": 0.74}, "structure": {"cell": {"a": 6.647, "c": 5.529}, "sites": [["Er", "2a", 0, 0, 0], ["Ti", "4d", 0, 0.5, 0.25], ["Ga", "8h", 0.305, 0.305, 0]], "relaxed_in": "r²SCAN", "starting_structure": "a measured one from the Crystallography Open Database"}, "ground_state": {"method": "r²SCAN", "program": "our DFT code", "energy_above_hull_meV_per_atom": 7, "magnetic_order_without_4f_moments": "antiferromagnetic"}, "notes_on_the_results": {"notes": ["In the calculated order, spins are parallel out to 2.76 Å, and opposed in all of the Ti–Ti pairs at 4.70 Å and in all at 5.45 Å. The real crystal's pattern can be another.", "It isn't an altermagnet, since a translation takes one spin's atoms to the other's, which makes the two spins' bands the same at every k-point. None of the orders that were searched is one."]}}